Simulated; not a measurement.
{"formula": "Mg2Ir2Ga", "space_group": "Immm", "property": "relaxed structure and formation energy", "method": {"name": "r²SCAN", "program": "our DFT code", "known_error": "On alloys and other crystals with few anions or none in our tests, it missed measured formation enthalpies by 0.05 eV per atom and volumes by 1.5% on average. Its competing phases and elements may have used any of our builds. Put on one zero, their energies agreed within 0.13 meV per atom in nine of ten, but about one magnetic run in fifty ended in another state."}, "notes": ["A learned potential took the relaxation's first steps, and DFT finished it. No distortion of lower symmetry was looked for, except any that an order of spins or orbitals brings, so the crystal may be unstable against one.", "The values with spin–orbit coupling rest on a further run, with no atom moved. All the others leave it out. In our tests on six compounds, our DFT code and VASP differed by 0.01 eV per atom on average in the coupling's effect on the formation energy.", "The hull is built from a list of measured and predicted phases of these elements, in the same method. Most of those were relaxed by a learned potential and then loosely by DFT, which in a few left the potential's cell as it was.", "In our tests the cohesive energies of 22 transition metals missed by 0.4 eV per atom on average, and a compound carries its elements' errors in proportion.", "The states at the Fermi level are averaged over about 0.1 eV.", "The formation energy is relative to hcp Mg, fcc Ir and α-Ga."], "values": {"formation_energy_eV_per_atom": -0.487, "energy_above_hull_meV_per_atom": 36, "cohesive_energy_eV_per_atom": 4.59, "band_gap_eV": 0.0, "states_at_fermi_level_per_eV_per_atom": 0.33, "unenhanced_sommerfeld_coefficient_mJ_per_K2_per_mol_of_atoms": 0.77, "density_g_per_cm3": 9.9, "volume_Å3_per_atom": 16.87, "magnetic_order": "none", "formation_energy_with_spin_orbit_eV_per_atom": -0.473, "band_gap_with_spin_orbit_eV": 0.0, "states_at_fermi_level_with_spin_orbit_per_eV_per_atom": 0.38, "dimensions_of_bonding": 3, "is_polar": false, "nearest_neighbours_Å": {"Ir–Ga": 2.47, "Mg–Ir": 2.77}, "neighbours": {"Mg": "6 Ir (2 at 2.77 and 4 at 2.80 Å), 4 Ga (2 at 3.03 and 2 at 3.20 Å) and 1 Mg at 3.12 Å", "Ir": "2 Ga at 2.47 Å, 2 Ir at 2.54 and 3.04 Å and 6 Mg (2 at 2.77 and 4 at 2.80 Å)", "Ga": "4 Ir at 2.47 Å and 8 Mg (4 at 3.03 and 4 at 3.20 Å)"}, "shortest_distances_of_other_pairs_Å": {"Ga–Ga": 3.89}, "lowest_mixture_of_other_formulas": [{"formula": "Mg3Ir2Ga", "space_group": "Fd-3m", "share_of_atoms": 0.6, "formation_energy_eV_per_atom": -0.487, "structure_is_by_analogy": true}, {"formula": "MgIr2Ga", "space_group": "Fm-3m", "share_of_atoms": 0.4, "formation_energy_eV_per_atom": -0.51, "structure_is_from": "the Materials Project"}], "energy_above_that_mixture_meV_per_atom": 9}, "structure": {"cell": {"a": 3.893, "b": 5.585, "c": 7.757}, "sites": [["Mg", "4i", 0, 0, 0.2988], ["Ir", "4g", 0, 0.2722, 0], ["Ga", "2b", 0, 0.5, 0.5]], "relaxed_in": "r²SCAN", "before_relaxation": {"source": "a calculated one from the Alexandria database", "space_group": "Immm", "cell": {"a": 3.938, "b": 5.632, "c": 7.806}, "sites": [["Mg", "4i", 0, 0, 0.2992], ["Ir", "4g", 0, 0.2727, 0], ["Ga", "2b", 0, 0.5, 0.5]]}}, "notes_on_the_results": {"notes": ["The crystal lies 36 meV per atom above another structure of this formula, one from OQMD in space group P4/mbm. That structure has a formation energy of −0.523 eV per atom and 16.8 Å³ per atom, and is listed with 10 atoms in its primitive cell. On its own mesh of k-points, that structure's gap is zero in r²SCAN.", "No lower state came from starting with parallel spins."]}, "run_times": {"relaxation_and_ground_state": ["The learned potential PET-MAD, first guess at the structure, which DFT may not use (5 atoms): 10 s on 4 vCPUs (AMD EPYC).", "Our DFT code, r²SCAN single point, 5 runs (5 atoms): from 6 s (96 k-points, spin-polarised) to 13 s (1,215 k-points) on 4 vCPUs, summing to 45 s.", "Our DFT code, r²SCAN relaxation (5 atoms, 576 k-points, 5 steps): 16 s on 4 vCPUs (AMD EPYC).", "Our DFT code, r²SCAN single point with band energies (5 atoms, 576 k-points, bands at 356 k-points): 16 s on 4 vCPUs (AMD EPYC).", "Our DFT code, r²SCAN single point with density of states (5 atoms, 288 k-points, 2,304-point k-mesh for the density of states): 11 s on 4 vCPUs (AMD EPYC).", "Our DFT code, r²SCAN+SOC single point with density of states (5 atoms, 288 k-points, 2,304-point k-mesh for the density of states): 19 s on 16 vCPUs (AMD EPYC).", "Together these used 12 vCPU-minutes."]}}